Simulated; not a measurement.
{"material": "amorphous Ge₄₂Se₅₈", "family": "infrared chalcogenide glasses", "design": {"base": "Se", "second": "Ge", "second_percent": 42, "third": null, "third_percent": 0, "fourth": null, "fourth_percent": 0}, "nominal_atomic_percent": {"Ge": 42.0, "Se": 58.0}, "method": "One cell of this glass, which learned potentials quenched from the melt and DFT then relaxed. One cell's values scatter about the glass's. The melts were cooled under a load, which was chosen to bring six trial glasses near their measured densities. So fast a quench leaves more disorder than a real glass has, and the composition may really crystallise or unmix. VASP then calculated the cells in r²SCAN+rVV10 at one k-point, without spin. A cell counts as relaxed if no force is over 0.15 eV/Å. A learned potential proposes how the ions follow a strain or a field, and directions in which it slides are pinned. That can leave one cell's modulus a fifth too high. The moduli are Voigt's averages, an upper bound. Neighbours are counted within 0.4 Å of the sum of their covalent radii but not across four-membered rings, and their means are over the atoms. The mean bond length averages each kind of bond's median. The formation energy is from the elements' crystals and molecules, whose runs had their own cutoff and k-meshes, with no correction. The electrons' responses are plain r²SCAN's. The spectrum is of independent electrons on a finer mesh, with the empty bands raised by HSE06's shift. Tauc's line is fitted where α is 100,000 to 400,000 per cm. The index is at 1550 nm, from that spectrum alone. The index leaves out the defects' absorption, below the Tauc gap or under 0.25 eV in r²SCAN. A nearly gapless cell's index can be a fifth from the others'.", "check_against_measurements": {"summary": "Against measurements on chalcogenide films and glasses, this method's mean error, and its root-mean-square error in a change, were: density 3% low and 4% (32 cases, and 1 with no value); Young's modulus 14% low and 20% (32 cases); index 7% high and 11% (18 cases); dielectric constant κ 4% high and 24% (8 cases, and 2 with no value); Tauc gap 22% low and 29% (27 cases). Over amorphous materials of all sorts, they were 1% high and 2% for 50 bond lengths, and 1% high and 13% for 53 coordination numbers. Between like materials the Tauc gap did no better than predicting no change. There were too few cases to judge dielectric constant κ. No formation energy or thermal conductivity was compared.", "properties": {"density": {"bar": "met", "least_change_taken_as_resolved": "10%"}, "Young's modulus": {"bar": "missed, with an error in a change of 20%, against a bar of 13% and 44% for predicting no change", "least_change_taken_as_resolved": "22%"}, "refractive index": {"bar": "missed, with an error in a change of 11%, against a bar of 3.5% and 22% for predicting no change", "least_change_taken_as_resolved": "13%"}, "mean bond length": {"bar": "missed, with an error in a change of 2.7% among films, against a bar of 2% and 22% for predicting no change", "least_change_taken_as_resolved": "4%"}, "mean coordination number": {"bar": "missed, with an error in a change of 13% (15% among films), against a bar of 10% and 69% for predicting no change", "least_change_taken_as_resolved": "17%"}}, "failed": {"Tauc gap, between like materials": "an error in a change of 29%, against a bar of 9% and 24% for predicting no change"}}, "atoms_in_the_cell": {"Ge": 42, "Se": 58}, "density_g_per_cm3": 4.462, "youngs_modulus_gpa": 21.517, "mean_coordination": 2.82, "mean_bond_length_angstrom": 2.428, "formation_energy_ev_per_atom": -0.168, "static_dielectric_constant": 13.382, "refractive_index": 2.85, "tauc_gap_ev": 1.256, "bulk_modulus_gpa": 16.074, "shear_modulus_gpa": 8.425, "electronic_dielectric_constant": 7.756, "hse06_gap_between_levels_at_gamma_ev": 1.371, "failures": [], "structure_from_the_learned_potential": {"cubic_cell_side_angstrom": 14.013, "positions_angstrom": {"Ge": [[6.62, 2.96, 7.988], [13.634, 0.071, 2.629], [3.122, 6.674, 5.661], [7.428, 0.706, 13.242], [1.605, 11.509, 9.68], [11.704, 0.149, 10.495], [8.852, 13.347, 2.043], [8.504, 3.272, 0.612], [10.19, 10.404, 3.611], [3.989, 3.21, 10.171], [4.92, 9.041, 12.689], [11.386, 5.577, 3.35], [10.129, 2.773, 8.792], [5.577, 4.664, 2.201], [3.68, 4.065, 6.699], [4.428, 10.028, 6.287], [2.46, 13.768, 10.77], [9.949, 12.222, 5.416], [13.411, 9.377, 11.529], [12.135, 6.606, 9.256], [0.288, 5.692, 13.077], [1.059, 2.243, 12.169], [12.958, 10.454, 1.073], [5.599, 10.437, 9.779], [0.07, 3.683, 4.363], [5.744, 1.546, 2.505], [10.045, 6.863, 6.706], [8.289, 13.489, 9.697], [12.4, 4.515, 11.877], [1.778, 9.872, 4.402], [2.646, 0.648, 4.676], [11.824, 2.289, 2.446], [9.898, 7.013, 10.39], [0.721, 11.942, 5.734], [1.78, 8.303, 0.215], [5.619, 12.086, 11.608], [8.888, 8.269, 3.325], [7.472, 7.481, 0.702], [5.74, 6.077, 8.751], [2.278, 5.564, 2.668], [11.512, 12.913, 7.443], [7.888, 9.865, 7.181]], "Se": [[7.581, 3.039, 2.972], [6.671, 5.363, 0.046], [1.373, 10.433, 1.041], [4.744, 11.679, 7.986], [12.326, 6.365, 6.858], [9.479, 1.384, 10.85], [10.133, 4.982, 11.86], [4.949, 1.315, 4.73], [6.202, 8.409, 6.285], [2.085, 13.638, 2.659], [4.02, 11.011, 4.232], [10.435, 12.098, 9.48], [4.885, 0.176, 10.877], [7.892, 12.442, 12.199], [9.141, 6.119, 4.572], [6.652, 4.013, 10.111], [11.897, 9.1, 13.32], [6.588, 8.287, 2.75], [3.99, 7.464, 0.177], [2.41, 13.415, 6.66], [13.581, 11.645, 7.854], [2.19, 4.266, 12.833], [4.459, 2.743, 1.013], [7.812, 9.681, 9.529], [12.924, 13.122, 4.743], [0.186, 11.549, 11.674], [1.107, 2.146, 5.78], [12.62, 12.738, 0.824], [8.443, 1.678, 7.289], [1.89, 0.269, 13.096], [10.14, 9.232, 6.782], [4.504, 1.879, 8.003], [6.153, 4.782, 6.512], [12.374, 9.48, 3.179], [7.683, 12.002, 6.238], [9.263, 11.101, 1.493], [9.488, 0.211, 4.132], [6.455, 13.486, 1.505], [10.698, 4.295, 1.303], [4.313, 11.232, 13.389], [3.445, 7.606, 3.434], [7.274, 8.816, 12.762], [0.801, 5.978, 4.665], [11.721, 3.448, 4.786], [13.54, 4.73, 9.83], [9.718, 0.71, 0.339], [13.206, 8.746, 9.283], [4.145, 8.696, 10.458], [0.353, 6.731, 1.304], [1.222, 7.73, 11.927], [12.762, 2.34, 12.745], [8.777, 5.893, 8.41], [1.441, 1.81, 9.85], [0.122, 3.338, 2.056], [2.377, 8.877, 6.791], [9.786, 7.586, 1.215], [3.232, 5.247, 8.902], [12.045, 1.18, 8.119]]}}, "structure_relaxed_by_dft": {"cubic_cell_side_angstrom": 14.161, "positions_angstrom": {"Ge": [[6.807, 3.03, 8.066], [13.67, 14.152, 3.057], [2.973, 6.531, 5.732], [7.689, 0.698, 13.029], [1.86, 11.65, 10.048], [11.798, 0.049, 11.072], [8.762, 13.471, 2.048], [8.525, 3.143, 0.503], [10.264, 10.659, 3.549], [4.204, 3.241, 10.284], [5.034, 8.987, 12.798], [11.409, 5.58, 3.196], [10.158, 2.818, 9.177], [5.672, 4.642, 2.115], [3.758, 4.061, 6.802], [4.444, 9.944, 6.361], [2.519, 13.995, 11.018], [9.961, 12.355, 5.491], [13.565, 9.618, 11.666], [12.269, 6.919, 9.251], [0.289, 5.882, 13.15], [1.072, 2.423, 12.253], [13.087, 10.601, 1.091], [5.609, 10.514, 9.838], [14.083, 3.641, 4.278], [5.77, 1.514, 2.411], [10.156, 7.035, 6.648], [8.566, 13.216, 9.904], [12.553, 4.784, 11.909], [1.647, 9.98, 4.751], [2.646, 0.715, 4.658], [11.858, 2.228, 2.339], [9.98, 7.252, 10.281], [0.911, 12.06, 6.159], [1.848, 8.455, 0.226], [5.629, 12.131, 11.716], [8.977, 8.484, 3.265], [7.607, 7.488, 0.648], [5.927, 6.15, 8.796], [2.256, 5.505, 2.622], [11.754, 13.056, 7.847], [7.874, 10.025, 7.042]], "Se": [[7.654, 2.956, 2.878], [6.731, 5.401, 14.125], [1.366, 10.544, 1.13], [4.687, 11.66, 8.009], [12.483, 6.68, 6.85], [9.459, 1.226, 11.144], [10.343, 5.512, 12.032], [4.846, 1.667, 4.611], [6.279, 8.378, 6.347], [1.985, 13.712, 2.766], [3.939, 10.951, 4.343], [10.786, 12.072, 10.07], [4.964, 0.156, 11.21], [7.942, 12.382, 12.315], [9.238, 6.307, 4.528], [6.907, 4.1, 10.182], [12.036, 9.296, 13.427], [6.664, 8.364, 2.624], [4.038, 7.491, 0.196], [2.618, 13.714, 6.702], [14.154, 12.143, 8.415], [2.18, 4.437, 12.955], [4.635, 2.732, 0.79], [7.896, 10.029, 9.431], [13.088, 12.937, 5.121], [0.269, 11.746, 11.94], [0.972, 2.123, 5.712], [12.734, 12.903, 1.072], [8.689, 1.831, 7.404], [1.836, 0.471, 13.284], [10.178, 9.404, 6.79], [4.735, 1.872, 8.162], [6.22, 4.813, 6.541], [12.38, 9.511, 3.084], [7.52, 11.951, 5.783], [9.26, 11.259, 1.43], [9.586, 0.16, 4.064], [6.372, 13.496, 1.685], [10.648, 4.252, 1.196], [4.388, 11.171, 13.494], [3.491, 7.441, 3.582], [7.383, 8.736, 12.785], [0.701, 5.926, 4.577], [11.719, 3.438, 4.686], [13.637, 5.019, 9.836], [9.753, 0.654, 0.342], [13.333, 9.074, 9.385], [4.323, 8.632, 10.546], [0.402, 6.839, 1.245], [1.241, 7.932, 12.067], [12.881, 2.561, 12.69], [8.972, 5.936, 8.337], [1.635, 1.904, 9.98], [14.151, 3.369, 1.949], [2.422, 8.775, 6.974], [9.906, 7.676, 1.191], [3.416, 5.281, 9.007], [12.13, 1.239, 8.778]]}}, "run_times": ["melt and quench on a learned NEP in LAMMPS, and an anneal on PET-MAD-S 1.6, 6 runs (100 atoms): 879 to 1,271 s each on 4 vCPUs (AMD EPYC).", "r²SCAN+rVV10 relaxation in VASP, 6 runs (100 atoms): 599 to 1,491 s each on 16 vCPUs (AMD EPYC, Intel Xeon).", "r²SCAN response to a field in VASP, 4 runs (100 atoms): 952 to 1,137 s each on 16 vCPUs (Intel Xeon).", "r²SCAN+rVV10 force constants in VASP, 4 runs (100 atoms): 426 to 960 s each on 16 vCPUs (AMD EPYC, Intel Xeon).", "r²SCAN+rVV10 elastic constants in VASP, 6 runs (100 atoms): 595 to 1,159 s each on 16 vCPUs (AMD EPYC, Intel Xeon).", "HSE06 levels in VASP, 4 runs (100 atoms): 144 to 221 s each on 16 vCPUs (AMD EPYC, Intel Xeon).", "r²SCAN optical spectrum in VASP, 4 runs (100 atoms): 330 to 411 s each on 16 vCPUs (Intel Xeon)."]}